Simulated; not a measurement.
{"material": "amorphous Si₅₂Al₃₅Y₁₃ oxynitride with 15% N", "nominal_atomic_percent": {"Al": 13.27, "N": 9.31, "O": 52.77, "Si": 19.72, "Y": 4.93}, "how_its_cells_were_made": "The learned potential PET-MAD-S 1.6 cooled 6 melts of about 102 atoms (starting temperature 3800 to 4300 K) at 83 to 94 K/ps, with its pressure corrected to DFT's, to 45% of their starting temperature, and then to 300 K in a few ps. VASP, in r²SCAN+rVV10 without spin, then relaxed each glass's atoms and volume at 0 K. Springs kept the hot anions from pairing. So fast a quench leaves more disorder than a real glass has, and the composition may really crystallise or unmix.", "cell": "Number 6 of 6. One cell's values scatter about the glass's.", "atoms_in_the_cell": {"Al": 13, "N": 10, "O": 52, "Si": 20, "Y": 5}, "structure": {"method": "A learned potential's quench, last relaxed in r²SCAN+rVV10 by our DFT code.", "cubic_cell_side_angstrom": 10.773, "positions_angstrom": {"Al": [[0.81, 9.33, 1.73], [3.63, 5.05, 2.31], [5.77, 6.53, 6.98], [7.01, 10.6, 4.49], [6.9, 2.37, 6.39], [6.32, 10.02, 7.68], [5.67, 5.99, 10.26], [0.28, 5.35, 8.34], [2.7, 10.46, 3.41], [4.25, 3.96, 5.19], [1.14, 1.98, 0.88], [4.11, 3.4, 10.74], [0.98, 0.26, 6.0]], "N": [[3.94, 3.67, 3.41], [10.15, 1.49, 1.86], [2.69, 10.68, 5.27], [1.5, 0.09, 0.62], [4.91, 6.1, 8.56], [10.43, 1.27, 4.94], [6.93, 0.99, 7.62], [9.28, 7.78, 6.61], [7.12, 4.84, 10.15], [2.25, 6.38, 4.97]], "O": [[0.53, 2.07, 9.97], [3.72, 0.89, 2.69], [8.11, 3.46, 1.45], [4.19, 8.24, 5.4], [7.1, 5.44, 7.29], [9.69, 9.62, 8.82], [2.66, 3.81, 5.99], [4.13, 9.7, 0.3], [8.21, 7.64, 2.18], [5.66, 2.72, 0.29], [4.63, 10.35, 7.07], [9.29, 5.35, 8.38], [8.5, 3.29, 5.97], [7.55, 3.27, 8.15], [2.03, 5.61, 1.65], [1.54, 2.18, 3.09], [0.16, 3.74, 1.31], [3.45, 1.08, 9.56], [8.02, 1.94, 10.22], [2.19, 5.68, 7.7], [10.09, 6.06, 1.33], [9.67, 6.26, 3.99], [7.46, 9.77, 5.97], [2.57, 8.91, 2.61], [9.37, 3.34, 3.62], [5.53, 7.62, 0.21], [0.5, 3.66, 7.85], [2.3, 9.43, 9.2], [0.45, 9.43, 6.55], [0.5, 7.56, 8.48], [8.1, 10.04, 3.31], [5.29, 10.39, 4.5], [7.09, 7.01, 5.32], [1.21, 8.13, 0.4], [2.79, 6.85, 9.79], [6.84, 9.68, 1.1], [1.34, 1.24, 7.47], [4.19, 6.58, 3.1], [6.2, 9.83, 9.4], [9.6, 1.53, 8.25], [6.52, 8.15, 7.45], [3.39, 3.97, 9.25], [2.83, 2.82, 1.09], [7.54, 1.52, 4.77], [0.26, 5.58, 6.32], [4.75, 5.7, 5.57], [0.76, 5.29, 10.04], [0.03, 8.08, 2.84], [9.6, 9.58, 1.17], [5.21, 2.85, 6.16], [0.85, 10.46, 3.25], [4.48, 5.13, 0.68]], "Si": [[4.18, 9.9, 5.57], [2.83, 10.56, 10.34], [3.38, 5.58, 8.82], [7.16, 3.28, 0.14], [5.73, 9.24, 10.76], [0.33, 2.21, 8.37], [9.05, 2.26, 4.84], [0.64, 5.27, 0.84], [7.69, 8.19, 6.24], [1.85, 5.23, 6.13], [3.15, 2.37, 2.71], [8.0, 1.78, 8.58], [9.55, 3.06, 2.02], [10.25, 8.68, 7.67], [3.84, 6.82, 4.69], [9.64, 6.98, 2.55], [8.18, 9.26, 1.93], [1.62, 8.0, 9.61], [0.22, 1.16, 3.32], [7.8, 4.83, 8.61]], "Y": [[8.82, 5.52, 5.85], [9.92, 0.25, 10.43], [0.42, 7.68, 4.96], [3.63, 1.64, 7.5], [3.39, 7.61, 1.2]]}}, "density": {"method": "The volume that VASP's r²SCAN+rVV10 gave after the learned potential's quench.", "known_error": "It was 4% from the measured density (root mean square) in 45 oxide glasses and dense films.", "g_per_cm3": 3.09}, "thermal_conductivity": {"method": "Calculated by the harmonic theory of Allen and Feldman, in r²SCAN+rVV10 without spin, by our plane-wave PAW DFT code. That relaxed the cell's atoms again at its volume, to 0.003 eV/Å, and found its force constants by perturbation theory, at 500 eV and Γ. They were interpolated to 4×4×4 wavevectors, with the long-ranged forces of the Born charges. A mode's diffusivity sums its couplings to the others by the heat flux, and we gave that sum's delta function a Gaussian's standard deviation of 1.5 meV, which is four spacings of the lower half of the modes. The modes have Bose–Einstein statistics, and the structure is frozen at every temperature. Anharmonicity, the long free paths of sound waves, any electrons' heat and a film's interfaces are left out.", "known_error": "It usually reads low, and it failed its check on films. For about 55 bulk oxide glasses at room temperature, it gave a median 0.8 of the measured value, and 0.65 to 1.1 for eight in ten. About a quarter of those were measured as diffusivities, which we multiplied by our own heat capacities. For 19 oxide and nitride films the median was 0.8 too, but that range was 0.5 to 1.6, and it predicted the changes between one laboratory's films no better than assuming none. In–Zn and In–Ga–Zn oxides read 0.45 to 0.75, and no oxide of Hf or Zr could be checked. Other temperatures are nearly unchecked, and the cold values can be much lower still, as Si₃N₄'s was at 100 K.", "at_300_k_w_per_m_k": 1.02, "along_x_y_and_z_at_300_k_w_per_m_k": [1.0, 1.01, 1.05], "by_temperature_w_per_m_k": {"100 K": 0.443, "150 K": 0.664, "200 K": 0.824, "250 K": 0.939, "300 K": 1.02, "400 K": 1.13, "500 K": 1.2, "600 K": 1.24}}, "dielectric_response": {"method": "Perturbation theory in r²SCAN+rVV10 by our DFT code, on a shifted 2×2×2 mesh, with the ions' part from the harmonic modes at Γ. One soft mode can dominate that part in a cell.", "known_error": "These weren't themselves checked against measurements. In 356 oxide cells both constants were a median 2% above those of a method in VASP, whose static constant erred by about 25% against measured oxides. That one was 1.6 to 1.8 times too high for five of nine films with much La or Zr, and only 0.4 to 0.6 of the four highest measured constants, those of Nb₂O₅, SrTa₂O₆, LaLuO₃ and a bismuth borate.", "electronic_dielectric_constant": 2.88, "static_dielectric_constant": 8.17, "mean_born_charges_e": {"Al": 2.81, "N": -2.1, "O": -1.86, "Si": 3.16, "Y": 3.57}}, "run_times": ["r²SCAN+rVV10 relaxation, perturbation theory with a field and Allen–Feldman sums in our DFT code (100 atoms): 426 s on 16 vCPUs (AMD EPYC)."]}